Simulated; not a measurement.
{"formula": "Au4Ga3Sb3", "space_group": "P3m1", "property": "plasma frequency and Fermi velocity", "method": {"name": "r²SCAN", "program": "The DFT code and BoltzTraP2 26.3.1", "known_error": "In our tests on 28 metals, its plasma frequencies missed the measured ones by 13% in the median and were mostly too high, most of all in the magnets Fe and FeSn, at 1.7 and 2.6 times the measured."}, "notes": ["BoltzTraP2 interpolated the bands from 680 irreducible k-points. The sums over the Fermi surface are at 300 K, without spin–orbit coupling. The plasma frequency is Drude's, unscreened. All electrons are taken to have one mean free path λ, which isn't calculated. Correlations that make electrons heavier are left out."], "structure": {"cell": {"a": 4.406, "c": 13.159}, "sites": [["Au", "1a", 0, 0, 0], ["Au", "1a", 0, 0, 0.228], ["Au", "1b", "1/3", "2/3", 0.486], ["Au", "1b", "1/3", "2/3", 0.7094], ["Ga", "1a", 0, 0, 0.4243], ["Ga", "1a", 0, 0, 0.7761], ["Ga", "1b", "1/3", "2/3", 0.2895], ["Sb", "1b", "1/3", "2/3", 0.9177], ["Sb", "1c", "2/3", "1/3", 0.1247], ["Sb", "1c", "2/3", "1/3", 0.5913]], "relaxed_in": "r²SCAN", "starting_structure": "a calculated one, made by putting other elements into a structure from the Materials Project or the Crystallography Open Database and relaxing it with the learned potential PET-OMat"}, "values": {"plasma_frequency_eV": 5.12, "rms_fermi_velocity_1e5_m_per_s": 8.0, "resistivity_times_mean_free_path_1e-16_ohm_m2": 15.9, "lowest_plasma_frequency_eV": 4.8, "highest_plasma_frequency_eV": 5.28, "resistivity_times_mean_free_path_along_best_axis_1e-16_ohm_m2": 14.9, "resistivity_times_mean_free_path_along_worst_axis_1e-16_ohm_m2": 18.4}, "ground_state": {"method": "r²SCAN", "program": "dft", "energy_above_hull_meV_per_atom": 84, "magnetic_order": "none"}, "notes_on_the_results": {"notes": ["The plasma frequency is 5.28 eV in the ab plane and 4.80 along c, with a root mean square of 5.12. On their own k-mesh, these sums have 0.35 states per eV and atom at the Fermi level.", "The resistivity times λ is 14.9 × 10⁻¹⁶ Ω m² in the ab plane and 18.4 along c, with a harmonic mean of 15.9."]}, "run_times": {"this_property": ["r²SCAN single point with band energies (10 atoms, 225 k-points, bands at 54 k-points): 33 s on 4 vCPUs (AMD EPYC).", "r²SCAN single point with band energies, 6 runs (10 atoms, 225 k-points): from 13 s (bands at 100 k-points) to 50 s (bands at 680 k-points) on 16 vCPUs (AMD EPYC), summing to 3.1 min.", "BoltzTraP2, band interpolation and Boltzmann transport, 4 runs (10 atoms, 9 bands): from 7 s (54 irreducible k-points) to 11 s (680 irreducible k-points) on 4 vCPUs (AMD EPYC), summing to 37 s.", "Together these used 55 vCPU-minutes."]}}